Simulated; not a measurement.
{"formula": "Mg2In3", "space_group": "R-3m", "property": "relaxed structure and formation energy", "method": {"name": "r²SCAN", "program": "dft", "known_error": "On alloys and other crystals with few anions or none in our tests, it missed measured formation enthalpies by 0.05 eV per atom and volumes by 1.5% on average. Its competing phases and elements may have used any of our builds. Put on one zero, their energies agreed within 0.13 meV per atom in nine of ten, but about one magnetic run in fifty ended in another state."}, "notes": ["A learned potential took the relaxation's first steps, and DFT finished it. No distortion of lower symmetry was looked for, except any that an order of spins or orbitals brings, so the crystal may be unstable against one.", "The hull is built from a list of measured and predicted phases of these elements, in the same method. Most of those were relaxed by a learned potential and then loosely by DFT, which in a few left the potential's cell as it was.", "The states at the Fermi level are averaged over about 0.1 eV.", "A label such as In1 counts that element's sites, in the structure's order.", "The formation energy is relative to hcp Mg and tetragonal In."], "structure": {"cell": {"a": 3.418, "c": 35.378}, "sites": [["Mg", "6c", 0, 0, 0.3988], ["In", "3a", 0, 0, 0], ["In", "6c", 0, 0, 0.2011]], "relaxed_in": "r²SCAN", "before_relaxation": {"source": "a calculated one from the Alexandria database", "space_group": "R-3m", "cell": {"a": 3.428, "c": 36.078}, "sites": [["Mg", "6c", 0, 0, 0.3988], ["In", "3a", 0, 0, 0], ["In", "6c", 0, 0, 0.2023]]}}, "values": {"formation_energy_eV_per_atom": -0.088, "energy_above_hull_meV_per_atom": 30, "cohesive_energy_eV_per_atom": 2.21, "band_gap_eV": 0.0, "states_at_fermi_level_per_eV_per_atom": 0.36, "unenhanced_sommerfeld_coefficient_mJ_per_K2_per_mol_of_atoms": 0.85, "density_g_per_cm3": 5.47, "volume_Å3_per_atom": 23.87, "magnetic_order": "none", "dimensions_of_bonding": 3, "is_polar": false, "nearest_neighbours_Å": {"Mg–In": 3.04}, "neighbours": {"Mg": "6 In (3 at 3.04 and 3 at 3.08 Å) and 6 Mg at 3.42 Å [cuboctahedron]", "In1": "6 Mg at 3.04 Å and 6 In at 3.42 Å [cuboctahedron]", "In2": "3 Mg at 3.08 Å and 9 In (3 at 3.13 and 6 at 3.42 Å) [cuboctahedron]"}, "lowest_mixture_of_other_formulas": [{"formula": "Mg3In4", "space_group": "Cmmm", "share_of_atoms": 0.8, "formation_energy_eV_per_atom": -0.123, "structure_is_by_analogy": true}, {"formula": "Mg2In5", "space_group": "P4/mbm", "share_of_atoms": 0.2, "formation_energy_eV_per_atom": -0.096, "structure_is_by_analogy": true}], "energy_above_that_mixture_meV_per_atom": 30}, "notes_on_the_results": {"notes": ["Another structure of this formula, one from our own calculations in space group C2/m, lies 19 meV per atom below the crystal. That structure has a formation energy of −0.107 eV per atom and 23.4 Å³ per atom, and is listed with 10 atoms in its primitive cell. On its own mesh of k-points, that structure's gap is zero in r²SCAN.", "The relaxed crystal is itself among the listed phases, one from Alexandria.", "No moments survive from a start with parallel spins."]}, "run_times": {"relaxation_and_ground_state": ["The learned potential PET-MAD, first guess at the structure, which DFT may not use (5 atoms): 14 s on 4 vCPUs (Intel Xeon).", "r²SCAN single point, 4 runs (5 atoms): from 5 s (289 k-points, light settings) to 14 s (1,024 k-points) on 4 vCPUs (AMD EPYC), summing to 34 s.", "r²SCAN relaxation (5 atoms, 361 k-points, 5 steps): 13 s on 4 vCPUs (AMD EPYC).", "r²SCAN relaxation (5 atoms, 1,024 k-points, 8 steps): 12 s on 16 vCPUs (AMD EPYC).", "r²SCAN single point with band energies (5 atoms, 432 k-points, bands at 208 k-points): 9 s on 4 vCPUs (AMD EPYC).", "Together these used 7.9 vCPU-minutes."]}}